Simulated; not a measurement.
{"formula": "MoO3", "space_group": "P6/mmm", "property": "band gap", "method": {"name": "HSE06, without phonons or spin–orbit coupling, but for the values that name the coupling", "program": "dft"}, "caution": "The crystal's structure or ground state is in some doubt; see the notes after the results.", "structure": {"cell": {"a": 7.375, "c": 3.79}, "sites": [["Mo", "3f", 0.5, 0, 0], ["O", "3g", 0.5, 0, 0.5], ["O", "6l", 0.2149, 0.4298, 0]], "relaxed_in": "r²SCAN", "starting_structure": "a calculated one from the Alexandria database"}, "values": {"band_gap_eV": 0.89, "gap_type": "indirect", "valence_top_at": "A", "conduction_bottom_at": "Γ", "least_direct_gap_eV": 1.65, "least_direct_gap_at": "M", "band_gap_with_spin_orbit_eV": 0.88}, "measured": ["Measured on MoO3 (Pnma): band gap 2.9 eV (direct).", "Measured on MoO3 (Pnma): optical gap 3.05 eV.", "Measured on MoO3 (Pnma): optical gap 3.05 eV (approximate).", "Measured on MoO3 (orthorhombic alpha-MoO3, Pnma): smallest direct gap 3.2 eV (nanostructure, diffuse reflectance spectroscopy)."], "ground_state": {"method": "r²SCAN", "program": "dft", "energy_above_hull_meV_per_atom": 111, "band_gap_eV": 0.23, "magnetic_order": "none"}, "notes_on_the_results": {"notes": ["The gap with spin–orbit coupling is HSE06's, less the 0.01 eV that the coupling takes from the gap in r²SCAN on this structure.", "The remaining notes are on the crystal's structure and ground state.", "The crystal lies 111 meV per atom above another structure of this formula, one from the Materials Project in space group P2_1/c.", "Another structure of this formula, a measured one (COD 9014987) in space group Pnma, lies 83 meV per atom below the crystal."], "on_the_method": {"known_error": "In our tests on 27 semiconductors to which it gave under 1 eV, HSE06 missed the measured gap by 0.2 eV on average."}}, "run_times": {"this_property": ["HSE06 single point with band energies (12 atoms, 112 k-points, bands at 3 k-points): 17 s on 16 vCPUs (AMD EPYC).", "HSE06 single point (12 atoms, 112 k-points): 20 s on 16 vCPUs (AMD EPYC).", "r²SCAN+SOC single point with band energies (12 atoms, 112 k-points, with a search for the band edges over many further k-points): 7 s on 16 vCPUs (AMD EPYC).", "Together these used 12 vCPU-minutes.", "Of these, the runs added for a study of the band edges with spin–orbit coupling (methods run: r²SCAN+SOC) used 1.9 vCPU-minutes.", "A calculation may also rest on runs that weren't added for it."]}}